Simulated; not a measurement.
{"formula": "Ra4NiRe2O12", "space_group": "R-3m", "property": "effective masses", "method": {"name": "r²SCAN+U without spin–orbit coupling or phonons, as the bare bands' conductivity masses, averaged over each edge's carriers at 300 K", "program": "The DFT code and BoltzTraP2 26.3.1"}, "notes": ["A carrier's mass is the harmonic mean over directions.", "The distance to the next band is the least at one k-point, among the states within 0.1 eV of the edge.", "A density-of-states mass is that of one band with both spins which would hold as many carriers.", "Spin–orbit coupling on its heavy atoms can change the masses markedly.", "The moments are held in their order, which a real crystal may have lost at 300 K. Another order, even of nearly the same energy, can halve or double a heavy mass.", "These masses can depend strongly on the U, and with the same U two codes differed by a quarter in one of our tests. Real carriers in such a crystal may hop as small polarons, which are left out.", "Coordinates of k are in the reciprocal axes of the conventional cell.", "The remaining notes are on the crystal's structure and ground state.", "Nearly all the compounds of Ra from which the hull is built are copies of like elements' compounds, so a missing competing phase is likelier than usual.", "In our tests on oxides of divalent Mn or Ni, the gap in r²SCAN with a U was mostly too narrow, by up to 1.8 eV.", "r²SCAN+U can choose the wrong magnetic order, or give one to a crystal that really has none."], "caution": "Some of these results are doubtful; see the notes after them.", "structure": {"cell": {"a": 5.805, "c": 28.34}, "sites": [["Ra", "6c", 0, 0, 0.1303], ["Ra", "6c", 0, 0, 0.292], ["Ni", "3a", 0, 0, 0], ["Re", "6c", 0, 0, 0.4179], ["O", "18h", 0.1529, 0.8471, 0.4527], ["O", "18h", 0.1565, 0.8435, 0.6231]], "relaxed_in": "r²SCAN+U (U = 2.4 eV on Ni)", "starting_structure": "a guess, made by putting other elements into another crystal's structure, with its cell estimated from like compounds, by learned potentials and a fit to DFT's volumes"}, "values": {"electron_mass_mₑ": 2.2, "electron_masses_by_direction_mₑ": {"in the ab plane": 1.6, "along c": 7.9}, "electron_density_of_states_mass_mₑ": 5.3, "effective_density_of_conduction_states_at_300_K_per_cm3": 3.1e+20, "conduction_bottom_at": "zone-boundary point k = (0.5, 0, 0.5)", "distance_to_the_next_conduction_band_of_its_spin_eV": 0.05, "distance_to_the_conduction_bottom_of_the_other_spin_eV": 0.01, "hole_mass_mₑ": 3.3, "hole_masses_by_direction_mₑ": {"in the ab plane": 2.5, "along c": 9.3}, "hole_density_of_states_mass_mₑ": 8.9, "effective_density_of_valence_states_at_300_K_per_cm3": 6.6e+20, "valence_top_at": "zone-boundary point k = (0.5, 0, 0.5)", "distance_to_the_next_valence_band_of_its_spin_eV": 0.0, "distance_to_the_valence_top_of_the_other_spin_eV": 0.01}, "ground_state": {"method": "r²SCAN+U", "program": "dft", "energy_above_hull_meV_per_atom": 0, "magnetic_order": "ferromagnetic", "kind_of_order_is_decided_in_this_method": false}, "notes_on_the_results": {"notes": ["The remaining notes are on the crystal's structure and ground state.", "The magnetic order is undecided, since the lowest states are too close to rank with confidence."], "on_the_method": {"known_error": "We have no test on magnets or on bands as narrow as its holes', whose masses depend strongly on the functional and the U, and whose real carriers often hop as small polarons."}}, "run_times": {"this_property": ["r²SCAN+U single point with band energies, 6 runs (19 atoms, 196 k-points, spin-polarised): from 41 s (bands at 2 k-points) to 3.0 min (bands at 320 k-points) on 16 vCPUs (Intel Xeon), summing to 10 min.", "BoltzTraP2, band interpolation and Boltzmann transport (19 atoms, 26 bands, 423 irreducible k-points): 13 s on 4 vCPUs (AMD EPYC).", "Together these used 2.8 vCPU-hours."]}}